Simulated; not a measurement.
{"material": "an amorphous solid of 13.0% La₂O₃, 24.0% B₂O₃, 10.0% SiO₂, 53.0% MgO by moles", "nominal_atomic_percent": {"B": 14.95, "La": 8.1, "Mg": 16.51, "O": 57.32, "Si": 3.12}, "how_its_cells_were_made": "The learned potential PET-MAD-S 1.6 cooled 6 melts of about 98 atoms (starting temperature 2900 to 4400 K) at 79 to 120 K/ps, with its pressure corrected to DFT's, to 45% of their starting temperature, and then to 300 K in a few ps. VASP, in r²SCAN+rVV10 without spin, then relaxed each glass's atoms and volume at 0 K. Springs kept the hot anions from pairing. So fast a quench leaves more disorder than a real glass has, and the composition may really crystallise or unmix.", "cell": "Number 4 of 6. One cell's values scatter about the glass's.", "atoms_in_the_cell": {"B": 16, "La": 8, "Mg": 17, "O": 59, "Si": 3}, "structure": {"method": "A learned potential's quench, last relaxed in r²SCAN+rVV10 by our DFT code.", "cubic_cell_side_angstrom": 10.64, "positions_angstrom": {"B": [[6.72, 3.88, 5.6], [8.08, 5.84, 3.13], [0.52, 4.07, 10.55], [3.96, 5.44, 5.66], [8.43, 8.91, 6.82], [10.39, 1.84, 5.26], [6.39, 1.49, 1.59], [3.92, 2.07, 9.33], [4.31, 6.72, 9.62], [2.32, 9.02, 1.07], [8.23, 6.77, 1.04], [6.32, 7.87, 10.43], [0.98, 7.81, 4.73], [7.18, 5.28, 8.75], [6.9, 9.86, 3.44], [0.55, 8.6, 8.41]], "La": [[3.36, 9.89, 8.78], [5.31, 4.5, 0.86], [3.88, 7.87, 3.36], [1.37, 5.76, 8.5], [7.3, 0.4, 9.15], [0.41, 1.04, 10.29], [9.1, 3.25, 7.79], [2.13, 2.86, 6.43]], "Mg": [[5.42, 9.83, 1.27], [4.81, 4.68, 8.13], [3.34, 1.73, 1.21], [9.19, 8.29, 4.51], [1.47, 10.38, 3.34], [3.43, 7.6, 6.69], [5.15, 1.92, 3.82], [8.52, 7.29, 8.6], [9.74, 5.3, 5.19], [5.36, 2.1, 7.15], [6.89, 6.43, 6.02], [0.47, 10.29, 6.45], [8.23, 2.92, 3.23], [0.0, 8.28, 0.5], [7.85, 0.92, 5.53], [0.58, 2.41, 2.61], [0.04, 5.29, 2.0]], "O": [[10.61, 1.6, 6.61], [9.6, 9.93, 0.77], [8.56, 5.34, 8.88], [7.26, 0.42, 1.19], [0.52, 9.16, 4.75], [2.73, 1.3, 9.76], [9.17, 2.29, 4.9], [2.35, 0.32, 6.62], [0.88, 5.38, 0.15], [3.75, 5.49, 9.68], [1.63, 0.99, 1.8], [3.39, 4.49, 4.81], [10.44, 7.67, 9.14], [6.55, 6.28, 8.03], [6.64, 0.37, 4.09], [5.35, 6.9, 10.6], [4.34, 9.36, 6.42], [7.83, 6.71, 4.11], [7.41, 5.99, 1.85], [8.8, 9.87, 5.91], [1.6, 8.11, 7.64], [9.04, 1.71, 9.47], [2.27, 7.49, 5.0], [4.01, 7.63, 8.69], [1.57, 8.61, 2.15], [8.6, 7.58, 6.45], [1.68, 9.2, 10.51], [5.12, 1.03, 1.83], [9.53, 6.89, 1.34], [4.96, 1.05, 8.87], [3.67, 9.14, 1.17], [0.65, 3.54, 9.27], [6.82, 2.73, 1.8], [8.3, 9.62, 3.09], [3.78, 3.07, 2.71], [5.65, 3.95, 6.45], [4.84, 6.44, 5.33], [9.02, 4.81, 3.23], [0.81, 1.61, 4.43], [6.01, 9.14, 10.2], [0.02, 3.34, 0.95], [0.27, 9.93, 8.38], [0.01, 6.89, 4.41], [6.44, 4.27, 9.3], [4.34, 2.8, 10.5], [0.31, 4.53, 6.62], [3.26, 10.18, 4.11], [7.86, 4.63, 5.92], [1.39, 4.26, 3.11], [3.72, 2.94, 8.14], [6.0, 8.99, 2.94], [7.26, 1.66, 7.19], [3.66, 5.67, 2.42], [9.38, 1.41, 2.4], [7.67, 7.48, 10.61], [3.36, 5.5, 6.91], [4.37, 1.41, 5.57], [6.63, 3.14, 4.45], [7.96, 9.12, 8.06]], "Si": [[8.76, 0.05, 1.87], [3.0, 4.41, 3.2], [3.61, 10.58, 5.63]]}}, "density": {"method": "The volume that VASP's r²SCAN+rVV10 gave after the learned potential's quench.", "known_error": "It was 4% from the measured density (root mean square) in 45 oxide glasses and dense films.", "g_per_cm3": 3.76}, "thermal_conductivity": {"method": "Calculated by the harmonic theory of Allen and Feldman, in r²SCAN+rVV10 without spin, by our plane-wave PAW DFT code. That relaxed the cell's atoms again at its volume, to 0.003 eV/Å, and found its force constants by perturbation theory, at 500 eV and Γ. They were interpolated to 4×4×4 wavevectors, with the long-ranged forces of the Born charges. A mode's diffusivity sums its couplings to the others by the heat flux, and we gave that sum's delta function a Gaussian's standard deviation of 1.3 meV, which is four spacings of the lower half of the modes. The modes have Bose–Einstein statistics, and the structure is frozen at every temperature. Anharmonicity, the long free paths of sound waves, any electrons' heat and a film's interfaces are left out.", "known_error": "It usually reads low, and it failed its check on films. For about 55 bulk oxide glasses at room temperature, it gave a median 0.8 of the measured value, and 0.65 to 1.1 for eight in ten. About a quarter of those were measured as diffusivities, which we multiplied by our own heat capacities. For 19 oxide and nitride films the median was 0.8 too, but that range was 0.5 to 1.6, and it predicted the changes between one laboratory's films no better than assuming none. In–Zn and In–Ga–Zn oxides read 0.45 to 0.75, and no oxide of Hf or Zr could be checked. Other temperatures are nearly unchecked, and the cold values can be much lower still, as Si₃N₄'s was at 100 K.", "at_300_k_w_per_m_k": 0.76, "along_x_y_and_z_at_300_k_w_per_m_k": [0.797, 0.754, 0.728], "by_temperature_w_per_m_k": {"100 K": 0.401, "150 K": 0.555, "200 K": 0.653, "250 K": 0.717, "300 K": 0.76, "400 K": 0.813, "500 K": 0.844, "600 K": 0.864}}, "dielectric_response": {"method": "Perturbation theory in r²SCAN+rVV10 by our DFT code, on a shifted 2×2×2 mesh, with the ions' part from the harmonic modes at Γ. One soft mode can dominate that part in a cell.", "known_error": "These weren't themselves checked against measurements. In 356 oxide cells both constants were a median 2% above those of a method in VASP, whose static constant erred by about 25% against measured oxides. That one was 1.6 to 1.8 times too high for five of nine films with much La or Zr, and only 0.4 to 0.6 of the four highest measured constants, those of Nb₂O₅, SrTa₂O₆, LaLuO₃ and a bismuth borate.", "electronic_dielectric_constant": 2.98, "static_dielectric_constant": 11.1, "mean_born_charges_e": {"B": 2.1, "La": 3.93, "Mg": 2.07, "O": -1.85, "Si": 2.99}}, "run_times": ["r²SCAN+rVV10 relaxation, perturbation theory with a field and Allen–Feldman sums in our DFT code (103 atoms): 495 s on 16 vCPUs (AMD EPYC)."]}